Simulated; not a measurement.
{"formula": "C11H11N3O2", "space_group": "Cc", "property": "effective masses", "method": {"name": "r²SCAN+rVV10 without spin–orbit coupling or phonons, as the bare bands' conductivity masses, averaged over each edge's carriers at 300 K", "program": "The DFT code and BoltzTraP2 26.3.1"}, "notes": ["A carrier's mass is the harmonic mean over directions.", "The distance to the next band is the least at one k-point, among the states within 0.1 eV of the edge.", "A density-of-states mass gives the effective density of states at 300 K, and can lie under the conductivity mass where a band isn't parabolic.", "Values are capped at 50 mₑ. A heavier mass is only rough, and the interpolation's noise can make it far too light.", "Coordinates of k are in the reciprocal axes of the conventional cell.", "The remaining notes are on the crystal's structure and ground state.", "In a crystal of molecules, the gap in r²SCAN+rVV10 was typically 35 to 45% narrower than by G₀W₀ in our tests."], "caution": "Some of these results are doubtful; see the notes after them.", "values": {"electron_mass_mₑ": 6.7, "electron_masses_by_direction_mₑ": {"along b": 4.0, "along c": 5.0, "along a": "over 50"}, "electron_density_of_states_mass_mₑ": 6.6, "effective_density_of_conduction_states_at_300_K_per_cm3": 4.2e+20, "conduction_bottom_at": "zone-boundary point k = (0.5, 0.5, 0)", "distance_to_the_next_conduction_band_eV": 0.03, "hole_mass_mₑ": 19, "hole_masses_by_direction_mₑ": {"along b": 11, "along c": 15, "along a": "over 50"}, "hole_density_of_states_mass_mₑ": 9.8, "effective_density_of_valence_states_at_300_K_per_cm3": 7.7e+20, "valence_top_at": "zone-boundary point k = (1, 0, 0)", "distance_to_the_next_valence_band_eV": 0.0}, "structure": {"cell": {"a": 22.472, "b": 5.511, "c": 8.043, "beta": 90.75}, "sites": [["C", "4a", 0, 0.0341, 0], ["C", "4a", 0.0055, 0.4142, 0.8487], ["C", "4a", 0.0567, 0.0735, 0.0635], ["C", "4a", 0.0613, 0.4534, 0.9158], ["C", "4a", 0.0883, 0.2852, 0.0239], ["C", "4a", 0.1467, 0.3446, 0.097], ["C", "4a", 0.1778, 0.1578, 0.2061], ["C", "4a", 0.236, 0.2519, 0.2791], ["C", "4a", 0.3102, 0.4471, 0.0894], ["C", "4a", 0.3473, 0.1255, 0.993], ["C", "4a", 0.4737, 0.2954, 0.3919], ["H", "4a", 0.0761, 0.062, 0.6458], ["H", "4a", 0.0852, 0.3815, 0.3877], ["H", "4a", 0.1487, 0.1092, 0.309], ["H", "4a", 0.1845, -0.0115, 0.1374], ["H", "4a", 0.2306, 0.4369, 0.3234], ["H", "4a", 0.2506, 0.1392, 0.3831], ["H", "4a", 0.2995, 0.3663, 0.6181], ["H", "4a", 0.3741, 0.0024, 0.9209], ["H", "4a", 0.3958, 0.4567, 0.3844], ["H", "4a", 0.4755, 0.3724, 0.0333], ["H", "4a", 0.4851, 0.0442, 0.764], ["O", "4a", 0.1701, 0.4569, 0.5739], ["O", "4a", 0.4194, 0.3237, 0.3264], ["N", "4a", 0.2837, 0.2563, 0.1588], ["N", "4a", 0.3071, 0.0478, 0.0988], ["N", "4a", 0.3506, 0.3703, 0.9825]], "relaxed_in": "r²SCAN+rVV10", "starting_structure": "a measured one from the Crystallography Open Database"}, "ground_state": {"method": "r²SCAN+rVV10", "program": "dft", "energy_above_hull_meV_per_atom": 219, "magnetic_order": "none"}, "notes_on_the_results": {"notes": ["Electrons, whose edge lies at the zone-boundary point k = (0.5, 0.5, 0): 4.05 mₑ along b, 4.97 along c and 4700 along a, with a harmonic mean of 6.69. Their density-of-states mass, with all bands and valleys, is 6.58 mₑ. At the edge's own wavevector, the next band lies 0.19 eV higher. Among the states within 0.1 eV of the edge, that vertical distance falls to about 0.03 eV.", "Holes, whose edge lies at the zone-boundary point k = (1, 0, 0): 11.0 mₑ along b, 15.4 along c and 210 along a, with a harmonic mean of 18.7. Their density-of-states mass, with all bands and valleys, is 9.81 mₑ. At the edge's own wavevector, the next band lies 0.15 eV lower. Among the states within 0.1 eV of the edge, that vertical distance falls to zero.", "A check of the slopes at some points suggests that the interpolation makes the holes about 10% too heavy.", "The remaining notes are on the crystal's structure and ground state.", "Its volume ends 6% smaller than in the measured structure from which it began. The calculation leaves out thermal and zero-point expansion."], "on_the_method": {"known_error": "We have no test on crystals of molecules or on bands as narrow as its electrons' and holes', whose masses depend strongly on the functional, and whose real carriers often hop as small polarons."}}, "run_times": {"this_property": ["r²SCAN+rVV10 single point with band energies, 6 runs (54 atoms, 25 k-points): from 9 s (bands at 1 k-point) to 1.7 min (bands at 320 k-points) on 16 vCPUs (AMD EPYC), summing to 5.1 min.", "BoltzTraP2, band interpolation and Boltzmann transport (54 atoms, 6 bands, 291 irreducible k-points): 5 s on 4 vCPUs (AMD EPYC).", "Together these used 82 vCPU-minutes."]}}